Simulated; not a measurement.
{"formula": "CuC5NH5Cl3", "space_group": "P-1", "property": "band gap and magnetic moments under pressure", "method": {"name": "r²SCAN+rVV10, from cells of slightly less and more volume with the shape and atoms relaxed, at 0 K", "program": "dft", "known_error": "In our tests of r²SCAN on nine mostly stiff crystals without moments, the gap's dE/d ln V was on average 1.0 eV from the measured one and its dE/dP 7 meV per GPa, though a soft crystal's error per GPa can be many times that, and those tests say nothing of a magnet's slopes."}, "notes": ["Its molecules, chains or layers are only weakly bound to one another, so the modulus, and any slope per GPa, is rough.", "The remaining notes are on the crystal's structure and ground state.", "r²SCAN binds monovalent Cu in halides too weakly against divalent Cu and the metal, by 0.3 to 0.5 eV for each Cu atom in our tests against measurement. So it makes the real CuCl, CuBr and CuI unstable, and halides with less Cu too stable.", "Without a U, the gap in r²SCAN+rVV10 of a compound with moments on an open d shell can be several times too narrow.", "r²SCAN+rVV10 can choose the wrong magnetic order, or give one to a crystal that really has none."], "caution": "Some of these results are doubtful; see the notes after them.", "structure": {"cell": {"a": 3.804, "b": 9.935, "c": 10.592, "alpha": 114.39, "beta": 95.23, "gamma": 94.19}, "sites": [["N", "2i", 0.1382, 0.3123, 0.1811], ["H", "2i", 0.0453, 0.8666, 0.0082], ["H", "2i", 0.0369, 0.2547, 0.2343], ["H", "2i", 0.2108, 0.2559, 0.8549], ["H", "2i", 0.3313, 0.4932, 0.367], ["H", "2i", 0.4018, 0.3644, 0.7511], ["Cu", "2i", 0.3363, 0.9023, 0.589], ["C", "2i", 0.0997, 0.2442, 0.0413], ["C", "2i", 0.2432, 0.316, 0.9675], ["C", "2i", 0.3141, 0.4488, 0.2544], ["C", "2i", 0.4245, 0.46, 0.0387], ["C", "2i", 0.4596, 0.5257, 0.1852], ["Cl", "2i", 0.0965, 0.2898, 0.473], ["Cl", "2i", 0.2656, 0.8904, 0.3652], ["Cl", "2i", 0.4044, 0.9459, 0.815]], "relaxed_in": "r²SCAN+rVV10", "starting_structure": "a measured one from the Crystallography Open Database"}, "values": {"gap_slope_with_pressure_meV_per_GPa": -23.1, "gap_slope_with_log_volume_eV": 0.47, "least_direct_gap_slope_with_log_volume_eV": 0.11, "log_moment_slope_with_log_volume": 0.06, "hydrostatic_bulk_modulus_GPa": 20.5}, "ground_state": {"method": "r²SCAN+rVV10", "program": "dft", "energy_above_hull_meV_per_atom": 156, "band_gap_eV": 1.32, "magnetic_order": "antiferromagnetic"}, "notes_on_the_results": {"notes": ["With 2% less and more volume (steps of 0.02 in ln V), and the shape and atoms relaxed, in the same magnetic order, the pressure changes by +0.44 and −0.38 GPa, which is a bulk modulus of 20.5 GPa. Each 1% of volume changes a by 0.60%, b by 0.26% and c by 0.14%, and the angles too.", "The r²SCAN+rVV10 gap changes by −12 meV when squeezed and by +7 meV when stretched, so dE/d ln V is 0.47 eV and dE/dP is −23.1 meV per GPa. The two sides differ, so that slope is rough.", "The least direct gap changes by −3 meV when squeezed and by +1 meV when stretched, so its dE/d ln V is 0.11 eV and its dE/dP is −5.1 meV per GPa. The two sides differ, so that slope is rough.", "The integral of the spin density's size, which is 0.07 μB per atom, changes by −0.13% when squeezed and by +0.13% when stretched, so d ln m/d ln V is 0.06.", "A slope of under 1 eV in the volume is within the method's error, so even its sign is unsure."]}, "run_times": {"this_property": ["r²SCAN+rVV10 relaxation in a fixed cell, 11 runs (30 atoms, 144 k-points, spin-polarised): from 1.8 min (1 step) to 6.1 min (5 steps) on 16 vCPUs (Intel Xeon), summing to 44 min.", "r²SCAN+rVV10 single point with band energies, 3 runs (30 atoms, 144 k-points, spin-polarised): from 91 s (bands at 86 k-points) to 1.8 min (bands at 85 k-points) on 16 vCPUs (Intel Xeon), summing to 5.1 min.", "Together these used 13 vCPU-hours."]}}